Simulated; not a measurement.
{"formula": "La4CoPt", "space_group": "C2/c", "property": "relaxed structure and formation energy", "method": {"name": "r²SCAN", "program": "dft", "known_error": "On alloys and other crystals with few anions or none in our tests, it missed measured formation enthalpies by 0.05 eV per atom and volumes by 1.5% on average. Its competing phases and elements may have used any of our builds. Put on one zero, their energies agreed within 0.13 meV per atom in nine of ten, but about one magnetic run in fifty ended in another state."}, "notes": ["The values with spin–orbit coupling rest on a further run, with no atom moved. All the others leave it out.", "The hull is built from a list of measured and predicted phases of these elements, in the same method. Most of those were relaxed by a learned potential and then loosely by DFT, which in a few left the potential's cell as it was.", "In our tests the cohesive energies of 22 transition metals missed by 0.4 eV per atom on average, and a compound carries its elements' errors in proportion.", "The states at the Fermi level are averaged over about 0.1 eV.", "A label such as La1 counts that element's sites, in the structure's order.", "The formation energy is relative to double hcp La, ferromagnetic fcc Co (lower in r²SCAN than its usual form) and fcc Pt.", "Our list of phases has no other structure of this formula, so none was compared.", "r²SCAN puts the magnetic metals Cr, Fe and Co too low in energy beside many of their compounds, so one that has been made can seem unstable, most of all where that element is among its competing phases. In our tests, the formation energies of CoSb, Co₂P, Zr₂Co, HfCo₂, FeGe, FeSi and Cr₃Si lay about 0.1 to 0.2 eV per atom above measured ones, but those of Pt's alloys with Cr or Fe (CrPt₃, FePt, FePt₃ and Fe₃Pt) lay about as far below."], "caution": "Some of these results are doubtful; see the notes after them.", "structure": {"cell": {"a": 9.111, "b": 14.015, "c": 7.168, "beta": 128.79}, "sites": [["La", "8f", 0.1752, 0.2394, 0.183], ["La", "8f", 0.2424, 0.0072, 0.7963], ["Co", "4e", 0, 0.1174, 0.25], ["Pt", "4e", 0, 0.626, 0.25]], "relaxed_in": "r²SCAN", "before_relaxation": {"source": "a calculated one from the Alexandria database", "space_group": "C2/c", "cell": {"a": 8.829, "b": 14.671, "c": 7.031, "beta": 127.25}, "sites": [["La", "8f", 0.1868, 0.2123, 0.1896], ["La", "8f", 0.2466, 0.0372, 0.7432], ["Co", "4e", 0, 0.0923, 0.25], ["Pt", "4e", 0, 0.6097, 0.25]]}}, "values": {"formation_energy_eV_per_atom": -0.424, "energy_above_hull_meV_per_atom": 72, "cohesive_energy_eV_per_atom": 4.78, "band_gap_eV": 0.0, "states_at_fermi_level_per_eV_per_atom": 0.92, "unenhanced_sommerfeld_coefficient_mJ_per_K2_per_mol_of_atoms": 2.17, "density_g_per_cm3": 7.54, "volume_Å3_per_atom": 29.73, "magnetic_order": "none", "formation_energy_with_spin_orbit_eV_per_atom": -0.419, "band_gap_with_spin_orbit_eV": 0.0, "states_at_fermi_level_with_spin_orbit_per_eV_per_atom": 0.89, "dimensions_of_bonding": 3, "is_polar": false, "nearest_neighbours_Å": {"La–Co": 2.58, "La–Pt": 3.05}, "neighbours": {"La1": "1 Co at 2.58 Å, 2 Pt at 3.09 and 3.12 Å and 7 La at 3.52 to 3.87 Å [1 more Co at 3.77 Å]", "La2": "2 Co at 2.67 and 3.43 Å, 2 Pt at 3.05 and 3.18 Å and 7 La at 3.52 to 4.03 Å", "Co": "6 La (2 at 2.58, 2 at 2.67 and 2 at 3.43 Å)", "Pt": "8 La at 3.05 to 3.18 Å"}, "lowest_mixture_of_other_formulas": [{"formula": "La7Pt3", "space_group": "P6_3mc", "share_of_atoms": 0.556, "formation_energy_eV_per_atom": -0.844, "structure_is_from": "the Materials Project"}, {"formula": "LaCo", "space_group": "P6_3/mmc", "share_of_atoms": 0.259, "formation_energy_eV_per_atom": -0.07, "structure_is_from": "our own calculations"}, {"formula": "La4Co", "space_group": "I4_1/amd", "share_of_atoms": 0.185, "formation_energy_eV_per_atom": -0.05, "structure_is_from": "Alexandria"}], "energy_above_that_mixture_meV_per_atom": 72}, "notes_on_the_results": {"notes": ["DFT reaches this structure both by itself and after a learned potential has taken the relaxation's first steps. No distortion of lower symmetry was looked for, except any that an order of spins or orbitals brings, so the crystal may be unstable against one.", "The crystal's relaxation moved far from the starting structure.", "No lower state came from starting with parallel or opposed spins."]}, "run_times": {"relaxation_and_ground_state": ["The learned potential PET-OMat, first guess at the structure, which DFT may not use (12 atoms): 10 s on 4 vCPUs (AMD EPYC).", "r²SCAN single point, 3 runs (12 atoms): from 13 s (90 k-points, light settings) to 38 s (36 k-points, spin-polarised) on 4 vCPUs (AMD EPYC), summing to 73 s.", "r²SCAN single point, 19 runs (12 atoms): from 19 s to 61 s (both of those: 90 k-points, spin-polarised, light settings) on 16 vCPUs, summing to 12 min.", "r²SCAN relaxation, 5 runs (12 atoms): from 20 s (120 k-points, 2 steps) to 3.4 min (120 k-points, spin-polarised, 13 steps) on 16 vCPUs, summing to 8.4 min.", "r²SCAN single point with band energies (12 atoms, 150 k-points, bands at 173 k-points): 42 s on 16 vCPUs (Intel Xeon).", "r²SCAN single point with density of states (12 atoms, 60 k-points, 480-point k-mesh for the density of states): 30 s on 16 vCPUs (Intel Xeon).", "r²SCAN+SOC single point with density of states (12 atoms, 60 k-points, 480-point k-mesh for the density of states): 2.0 min on 16 vCPUs (Intel Xeon).", "Together these used 6.4 vCPU-hours."]}}